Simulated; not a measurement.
{"formula": "BaPt2GeSb", "space_group": "P2_1/m", "property": "relaxed structure and formation energy", "method": {"name": "r²SCAN", "program": "our DFT code", "known_error": "On compounds other than oxides and halides in our tests, it missed measured formation enthalpies by 0.06 eV per atom and volumes by 1.6% on average. Its competing phases and elements may have used any of our builds. Put on one zero, their energies agreed within 0.13 meV per atom in nine of ten, but about one magnetic run in fifty ended in another state."}, "notes": ["A learned potential took the relaxation's first steps, and DFT finished it. No distortion of lower symmetry was looked for, except any that an order of spins or orbitals brings, so the crystal may be unstable against one.", "The values with spin–orbit coupling rest on a further run, with no atom moved. All the others leave it out. In our tests on six compounds, our DFT code and VASP differed by 0.01 eV per atom on average in the coupling's effect on the formation energy.", "The hull is built from a list of measured and predicted phases of these elements, in the same method. Most of those were relaxed by a learned potential and then loosely by DFT, which in a few left the potential's cell as it was.", "In our tests the cohesive energies of 22 transition metals missed by 0.4 eV per atom on average, and a compound carries its elements' errors in proportion.", "The states at the Fermi level are averaged over about 0.1 eV.", "A label such as Pt1 counts that element's sites, in the structure's order.", "Our list of phases has no other structure of this formula, so none was compared."], "values": {"formation_energy_eV_per_atom": -0.861, "energy_above_hull_meV_per_atom": 13, "cohesive_energy_eV_per_atom": 4.83, "band_gap_eV": 0.0, "states_at_fermi_level_per_eV_per_atom": 0.44, "unenhanced_sommerfeld_coefficient_mJ_per_K2_per_mol_of_atoms": 1.04, "density_g_per_cm3": 10.58, "volume_Å3_per_atom": 22.66, "magnetic_order": "none", "formation_energy_with_spin_orbit_eV_per_atom": -0.835, "band_gap_with_spin_orbit_eV": 0.0, "states_at_fermi_level_with_spin_orbit_per_eV_per_atom": 0.43, "dimensions_of_bonding": 3, "is_polar": false, "nearest_neighbours_Å": {"Pt–Ge": 2.56, "Pt–Sb": 2.68, "Ba–Pt": 3.34}, "neighbours": {"Ba": "9 Pt at 3.34 to 3.82 Å, 4 Ge (2 at 3.42 and 2 at 3.43 Å) and 4 Sb (2 at 3.50 and 2 at 3.64 Å) [1 more Sb at 4.09 Å]", "Pt1": "4 Ge (2 at 2.56, 1 at 2.58 and 1 at 2.59 Å), 1 Sb at 2.81 Å and 5 Ba (2 at 3.56, 2 at 3.59 and 1 at 3.62 Å)", "Pt2": "4 Sb (1 at 2.68, 2 at 2.69 and 1 at 2.74 Å), 2 Pt at 2.95 Å and 4 Ba (1 at 3.34, 2 at 3.61 and 1 at 3.82 Å) [2 more Pt at 3.66 Å]", "Ge": "4 Pt (2 at 2.56, 1 at 2.58 and 1 at 2.59 Å), 4 Ge (2 at 3.27 and 2 at 3.30 Å) and 4 Ba (2 at 3.42 and 2 at 3.43 Å)", "Sb": "5 Pt at 2.68 to 2.81 Å and 4 Ba (2 at 3.50 and 2 at 3.64 Å) [1 more Ba at 4.09 Å]"}, "lowest_mixture_of_other_formulas": [{"formula": "BaPt2Ge2", "space_group": "C2/c", "share_of_atoms": 0.5, "formation_energy_eV_per_atom": -0.85, "structure_is_from": "OQMD"}, {"formula": "BaPt2Sb2", "space_group": "C2/m", "share_of_atoms": 0.5, "formation_energy_eV_per_atom": -0.897, "structure_is_from": "our own calculations"}], "energy_above_that_mixture_meV_per_atom": 13}, "structure": {"cell": {"a": 4.671, "b": 4.62, "c": 10.502, "beta": 91.43}, "sites": [["Ba", "2e", 0.2404, 0.25, 0.2605], ["Pt", "2e", 0.257, 0.25, 0.6053], ["Pt", "2e", 0.8036, 0.25, 0.0033], ["Ge", "2e", 0.7525, 0.25, 0.4998], ["Sb", "2e", 0.2888, 0.25, 0.8725]], "relaxed_in": "r²SCAN", "before_relaxation": {"source": "a calculated one from the Open Quantum Materials Database", "space_group": "P2_1/m", "cell": {"a": 4.71, "b": 4.652, "c": 10.555, "beta": 91.47}, "sites": [["Ba", "2e", 0.2406, 0.25, 0.2594], ["Pt", "2e", 0.2573, 0.25, 0.6073], ["Pt", "2e", 0.8029, 0.25, 0.0026], ["Ge", "2e", 0.7528, 0.25, 0.5], ["Sb", "2e", 0.29, 0.25, 0.8725]]}}, "notes_on_the_results": {"notes": ["The formation energy is relative to bcc Ba, fcc Pt, diamond Ge and rhombohedral Sb.", "No lower state came from starting with parallel or opposed spins."]}, "run_times": {"relaxation_and_ground_state": ["The learned potential PET-MAD, first guess at the structure, which DFT may not use (10 atoms): 11 s on 4 vCPUs (AMD EPYC).", "Our DFT code, r²SCAN single point, 3 runs (10 atoms): from 13 s (144 k-points, light settings) to 17 s (50 k-points, spin-polarised) on 4 vCPUs (AMD EPYC), summing to 44 s.", "Our DFT code, r²SCAN single point, 9 runs: from 7 s (10 atoms, 144 k-points, spin-polarised, light settings) to 26 s (20 atoms, 72 k-points, spin-polarised, light settings) on 16 vCPUs (AMD EPYC), summing to 2.3 min.", "Our DFT code, r²SCAN relaxation, 2 runs (10 atoms, 5 steps): 14 s (168 k-points) and 20 s (384 k-points) on 16 vCPUs (AMD EPYC).", "Our DFT code, r²SCAN single point with band energies (10 atoms, 196 k-points, bands at 283 k-points): 11 s on 16 vCPUs (AMD EPYC).", "Our DFT code, r²SCAN single point with density of states (10 atoms, 96 k-points, 768-point k-mesh for the density of states): 20 s on 16 vCPUs (AMD EPYC).", "Our DFT code, r²SCAN+SOC single point with density of states (10 atoms, 96 k-points, 768-point k-mesh for the density of states): 53 s on 16 vCPUs (AMD EPYC).", "Together these used 72 vCPU-minutes."]}}